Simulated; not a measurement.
{"formula": "BaWO4", "space_group": "I4_1/a", "property": "the optical frequencies, with the atoms that move in each", "method": {"name": "lattice dynamics at Γ, starting from the crystal as relaxed in optB86b-vdW", "program": "VASP 6.6.1", "run_in": "optB86b-vdW", "as_run": ["VASP calculated the vibrations at Γ from displacements in optB86b-vdW, for the relaxed crystal."], "in_general": "The harmonic frequencies at the zone centre of the primitive cell are calculated in the ground state's own method and magnetic order, for a metal or an insulator. They leave out the longitudinal shift, anharmonicity and the rest of the zone, so they can't show that a crystal is stable. Against 15 or more crystals' measurements, r²SCAN's and HSE06's highest frequency was typically 2 or 3% off, more if soft. Our DFT code gives the force constants, or VASP the forces on displaced atoms, from which our own scripts take them. The scripts impose the crystal's symmetry and the acoustic sum rule, and find the modes."}, "notes": ["VASP calculated the vibrations at Γ from displacements in optB86b-vdW, for the relaxed crystal."], "values": {"lowest_optical_vibration_at_Γ_in_cm⁻¹": 61, "highest_vibration_at_Γ_without_the_longitudinal_shift_in_cm⁻¹": 913}, "structure": {"origin_choice": 2, "cell": {"a": 5.628, "c": 12.67}, "sites": [["Ba", "4a", 0, 0.25, 0.125], ["W", "4b", 0, 0.25, 0.625], ["O", "16f", 0.127, 0.0177, 0.7041]], "relaxed_in": "optB86b-vdW", "starting_structure": "a calculated one from the Materials Project"}, "notes_on_the_results": {"notes": ["Optical vibrations at Γ in cm⁻¹, each with the element that has the largest share of its kinetic energy: 61 (73% W), 76 (×2, 41% W), 99 (×2, 56% O), 102 (×2, 55% Ba), 116 (63% Ba), 131 (88% Ba), 134 (×2, 51% O), 156 (100% O), 194 (×2, 87% O), 203 (100% O), 257 (90% O), 293 (×2, 89% O), 321 (99% O), 322 (100% O), 335 (96% O), 341 (×2, 93% O), 369 (98% O), 377 (100% O), 787 (×2, 88% O), 793 (89% O), 797 (×2, 88% O), 818 (87% O), 913 (100% O), 913 (100% O). In a polar crystal these are the transverse frequencies.", "Each element's frequency in cm⁻¹, if one of its atoms moved in every primitive cell, all in step, with the other atoms held, as a root mean square over sites and directions: Ba 103, W 299 and O 508. The root mean square of all the frequencies at Γ, with the three acoustic ones as zero, is 435 cm⁻¹."]}, "run_times": {"this_calculation": ["VASP, optB86b-vdW forces in one displaced cell for Γ phonons, 10 runs (12 atoms, 4×4×4 k-mesh): 2.7 to 4.9 min each on 16 vCPUs, summing to 37 min."]}}